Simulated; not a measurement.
{"formula": "CsSrMnS4", "space_group": "P2_1/m", "property": "relaxed structure and formation energy", "method": {"name": "r²SCAN+rVV10", "program": "dft"}, "notes": ["A learned potential took the relaxation's first steps, and DFT finished it. No distortion of lower symmetry was looked for, except any that an order of spins or orbitals brings, so the crystal may be unstable against one.", "The hull is built from a list of measured and predicted phases of these elements, in the same method. Most of those were relaxed by a learned potential and then loosely by DFT, which in a few left the potential's cell as it was.", "In our tests the cohesive energies of 22 transition metals missed by 0.4 eV per atom on average, and a compound carries its elements' errors in proportion.", "A label such as S1 counts that element's sites, in the structure's order.", "Our list of phases has no other structure of this formula, so none was compared.", "Without a U, the gap in r²SCAN+rVV10 of a compound with moments on an open d shell can be several times too narrow.", "r²SCAN+rVV10 can choose the wrong magnetic order, or give one to a crystal that really has none."], "caution": "Some of these results are doubtful; see the notes after them.", "structure": {"cell": {"a": 6.279, "b": 6.713, "c": 9.732, "beta": 111.11}, "sites": [["Cs", "2e", 0.1719, 0.25, 0.4119], ["Sr", "2e", 0.2826, 0.25, 0.9719], ["Mn", "2e", 0.6689, 0.25, 0.8033], ["S", "2e", 0.8465, 0.25, 0.0342], ["S", "2e", 0.8864, 0.25, 0.6848], ["S", "4f", 0.4558, -0.0004, 0.7576]], "relaxed_in": "r²SCAN+rVV10", "before_relaxation": {"source": "a calculated one from the Alexandria database", "space_group": "P2_1/m", "cell": {"a": 6.677, "b": 6.789, "c": 9.646, "beta": 108.15}, "sites": [["Cs", "2e", 0.2141, 0.25, 0.4285], ["Sr", "2e", 0.2675, 0.25, 0.9605], ["Mn", "2e", 0.6937, 0.25, 0.8196], ["S", "2e", 0.8639, 0.25, 0.0443], ["S", "2e", 0.8917, 0.25, 0.6871], ["S", "4f", 0.4909, 0.0029, 0.7785]]}}, "values": {"formation_energy_eV_per_atom": -1.335, "energy_above_hull_meV_per_atom": 91, "cohesive_energy_eV_per_atom": 3.98, "band_gap_eV": 0.65, "gap_is_direct": false, "least_direct_gap_eV": 0.81, "density_g_per_cm3": 3.5, "volume_Å3_per_atom": 27.33, "magnetic_order": "ferromagnetic", "kind_of_order_is_decided_in_this_method": false, "net_moment_μB_per_formula_unit": 2.0, "dimensions_of_bonding": 3, "is_polar": false, "nearest_neighbours_Å": {"Mn–S": 2.08, "Sr–S": 3.0, "Cs–S": 3.47}, "neighbours": {"Cs": "11 S at 3.47 to 4.31 Å and 3 Mn (1 at 3.96 and 2 at 4.26 Å)", "Sr": "9 S at 3.00 to 3.45 Å and 1 Mn at 3.38 Å", "Mn": "4 S (1 at 2.08, 2 at 2.09 and 1 at 2.12 Å) [MnS₄ tetrahedron, angles 106 to 113°]", "S1": "1 Mn at 2.12 Å, 4 Sr (1 at 3.01, 1 at 3.37 and 2 at 3.45 Å) and 1 Cs at 3.50 Å", "S2": "1 Mn at 2.08 Å, 1 Sr at 3.00 Å and 4 Cs (2 at 3.47, 1 at 3.70 and 1 at 4.31 Å)", "S3": "1 Mn at 2.09 Å, 2 Sr at 3.05 and 3.16 Å and 3 Cs (1 at 3.61, 1 at 3.71 and 1 at 4.05 Å)"}, "lowest_mixture_of_other_formulas": [{"formula": "Cs2S5", "space_group": "P2_12_12_1", "share_of_atoms": 0.286, "formation_energy_eV_per_atom": -0.779, "structure_is_from": "the Materials Project"}, {"formula": "SrS", "space_group": "Fm-3m", "share_of_atoms": 0.286, "formation_energy_eV_per_atom": -2.489, "structure_is_from": "the Materials Project"}, {"formula": "Cs2Mn3S4", "space_group": "Ibam", "share_of_atoms": 0.276, "formation_energy_eV_per_atom": -1.342, "structure_is_from": "the Materials Project"}, {"formula": "MnS2", "space_group": "P-3m1", "share_of_atoms": 0.153, "formation_energy_eV_per_atom": -0.8, "structure_is_by_analogy": true}], "energy_above_that_mixture_meV_per_atom": 91}, "notes_on_the_results": {"notes": ["Through its 9 S, Sr shares faces with 2 Sr and 1 Mn, edges with 2 Sr and 3 Mn, and corners with 4 Sr. Through its 4 S, Mn shares a face with 1 Sr, and edges with 3 Sr. That count leaves out Cs.", "The formation energy is relative to bcc Cs, fcc Sr (ferromagnetic in r²SCAN+rVV10, unlike the real metal; the moments lower that metal by about 8 meV per Sr atom), antiferromagnetic δ-Mn (lower in r²SCAN+rVV10 than its usual form) and orthorhombic S₈.", "The magnetic order is undecided, since the lowest states are too close to rank with confidence.", "The band gap is indirect, from a point near k = (0.5, 0.44, −0.5) to the zone-boundary point k = (0.5, 0, −0.5). Both edges of the gap belong to the majority spin. The least direct gap within one spin lies at the zone-boundary point k = (0.5, 0, −0.5). Here k is in the reciprocal axes of the conventional cell."], "on_the_method": {"known_error": "On compounds with a large volume per atom in our tests, it missed measured formation enthalpies by 0.06 eV per atom and volumes by 1.7% on average. Its competing phases and elements may have used any of our builds. Put on one zero, their energies agreed within 0.13 meV per atom in nine of ten, but about one magnetic run in fifty ended in another state."}}, "run_times": {"relaxation_and_ground_state": ["The learned potential PET-OMat, first guess at the structure, which DFT may not use (14 atoms): 7 s on 4 vCPUs (AMD EPYC).", "r²SCAN+rVV10 single point, 2 runs (14 atoms): 8 s (36 k-points, light settings) and 30 s (24 k-points, spin-polarised) on 4 vCPUs (Intel Xeon).", "r²SCAN+rVV10 single point, 27 runs (spin-polarised): from 6 s (14 atoms, 96 k-points, light settings) to 3.1 min (56 atoms, 32 k-points) on 16 vCPUs, summing to 11 min.", "r²SCAN+rVV10 relaxation, 4 runs (spin-polarised): from 19 s (14 atoms, 60 k-points, 2 steps) to 38 s (14 atoms, 54 k-points, 8 steps) on 16 vCPUs, summing to 1.8 min.", "r²SCAN+rVV10 single point with band energies, 3 runs (14 atoms, 128 k-points, spin-polarised): from 35 s (bands at 48 k-points) to 45 s (bands at 34 k-points) on 16 vCPUs (Intel Xeon), summing to 2.0 min.", "Together these used 4.0 vCPU-hours."]}}